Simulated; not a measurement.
{"film": "amorphous In–Ga–Zn oxide (In:Ga:Zn = 1:1:4)", "defect": "an oxygen vacancy", "method": "Plane-wave PAW DFT in VASP 6.6.1, with the potentials In_d, Ga_d_GW, Zn, O and H, at 450 eV, in a periodic amorphous cell of about 72 metal atoms, made self-consistent at the one k-point (¼, ¼, ¼). Each run begins with a rough one in PBEsol, which in a charged cell gives a BRMIX warning, as it starts from neutral atoms. Every run is a single point at a structure that r²SCAN relaxed in our DFT code, in a cell that a learned potential had quenched. A defect's structure is a minimum from a search about one site. It needn't be the lowest there, nor its charge the stable one. The cell has one defect for about 100 O, and a uniform background cancels any charge. Its O are matched to the perfect film's by the least movement, which also names any vacant site, and a distance from the defect is from the nearest of that site and its H. The O K edge is the absorption of X-rays by one O's 1s electron, in the dipole approximation, as the mean of three polarisations. The cell is made self-consistent, without spin, with a whole 1s electron or half of one taken from that O and from the cell, in the meta-GGA r²SCAN or LAK. With that density held, the empty levels are found at four special k-points. A line's energy is its level, plus the cost in total energy of the whole hole in the same functional, plus one constant for each method, which puts crystalline ZnO's highest peak at 537.6 eV, the median of seven published spectra, which span 1.1 eV. Lines are Gaussians, 1 eV wide at half height, and there are no vibrations or excitations of a second electron. Everything is for 528 to 548 eV. The edge is where the cross-section first reaches 0.25 Mb, the mean energy is weighted by it, and a peak is a maximum that stands out by 3% of the highest. An initial-state shift is the depth of r²SCAN's 1s level with no hole, less the mean in the perfect cell. For that, the levels of the half of the atoms that lie furthest from the defect are aligned with the perfect cell's. The O is the hydroxyl's, or at a vacancy the one within 4 Å whose level the vacancy changes most, up or down. It's compared with the O at the same site of the perfect film. A film's spectrum would be the mean over all its O. In, Ga and Zn count as bonded to O within 2.65, 2.35 and 2.5 Å, and to H within 2.45, 2.2 and 2.25, and H to O within 1.3. Sites with no such form, which can be most of them, give no value. Two sites that lead to one form count once, and a quantity is over those that have it in all its methods.", "film's_making": "The film is modelled by 6 cubic, periodic and stoichiometric cells of 156 atoms, with no surface and no hydrogen of their own. A learned potential cooled each from a melt, at 10 K/ps from 1,900 to 700 K, at no pressure. 2 more of this film's cells were dropped for beginning to crystallise. r²SCAN relaxed the cells to zero pressure, though a cube keeps a shear stress of about 1 GPa, and aged them: it put a vacancy (neutral, and +2) or a proton at each O, or a hydride beside each metal atom, relaxed, undid that and relaxed again, and kept any form that was over 0.04 eV lower with no O–O or metal–metal bond. A wider search can still find lower ones. A sputtered or ALD film isn't made so, and its structure may differ.", "known_errors": "At three sites in r²SCAN with a whole hole, a 3×3×3 mesh in place of the four k-points changed the cross-section by 1% on average, and moved the edge and peaks by at most 0.1 eV, though a faint peak can come or go. No larger cell was tried, and no second code has repeated a spectrum.", "lab_check": "Six measured peaks of crystalline β-Ga₂O₃, In₂O₃ and Mg(OH)₂ were compared with our nearest ones. On the scale that we had fixed beforehand, from the highest peaks of ZnO and MgO, r²SCAN's with a whole hole were 1.0 eV off on average, or 30% of the peaks' spacing, which misses our bar of 15%. That matched different peaks of MgO, so after seeing the spectra we set the scale here on ZnO alone. On it the miss is 0.5 eV (15%) with a whole hole in either functional, which is no fresh test. Half a hole does as well on the oxides, but gives no separate first peak in the hydroxide. The heights weren't checked, and we found no measured spectrum of a film like these or of a defect.", "summary_of": "O K edges", "density_g/cm³": 5.7, "cells": 6, "the change from the perfect film in the edge of the most changed O within 4 Å at charge +2, in eV": {"values": 24, "how_many_of_those_are_of_a_form_that": {"leaves a lasting rearrangement of the film": 6, "lies over another that a wider search found at its site": 2}, "mean": {"r²SCAN, whole hole": -0.12, "r²SCAN, half a hole": -0.19, "LAK, whole hole": -0.16}, "standard_deviation": {"r²SCAN, whole hole": 0.46, "r²SCAN, half a hole": 0.5, "LAK, whole hole": 0.46}, "least": {"r²SCAN, whole hole": -0.99, "r²SCAN, half a hole": -1.13, "LAK, whole hole": -1.04}, "most": {"r²SCAN, whole hole": 0.67, "r²SCAN, half a hole": 0.63, "LAK, whole hole": 0.59}, "mean_by_the_atom's_neighbours,_or_for_a_hydroxyl's_H_by_its_O's": {"GaZn3 (4 values)": {"r²SCAN, whole hole": 0.34, "r²SCAN, half a hole": 0.3, "LAK, whole hole": 0.34}, "InGaZn (5 values)": {"r²SCAN, whole hole": -0.35, "r²SCAN, half a hole": -0.43, "LAK, whole hole": -0.39}, "Zn4 (4 values)": {"r²SCAN, whole hole": -0.27, "r²SCAN, half a hole": -0.36, "LAK, whole hole": -0.33}}}, "the change from the perfect film in the edge of the most changed O within 4 Å at charge 0, in eV": {"values": 25, "how_many_of_those_are_of_a_form_that": {"is shallow in r²SCAN, and may ionise in a larger cell": 2, "lies over another that a wider search found at its site": 1, "leaves a lasting rearrangement of the film": 2}, "mean": {"r²SCAN, whole hole": -0.21, "r²SCAN, half a hole": -0.33, "LAK, whole hole": -0.23}, "standard_deviation": {"r²SCAN, whole hole": 0.32, "r²SCAN, half a hole": 0.39, "LAK, whole hole": 0.32}, "least": {"r²SCAN, whole hole": -0.7, "r²SCAN, half a hole": -0.96, "LAK, whole hole": -0.71}, "mean_by_the_atom's_neighbours,_or_for_a_hydroxyl's_H_by_its_O's": {"GaZn3 (5 values)": {"r²SCAN, whole hole": -0.16, "r²SCAN, half a hole": -0.24, "LAK, whole hole": -0.18}, "In2Zn2 (3 values)": {"r²SCAN, whole hole": -0.11, "r²SCAN, half a hole": -0.15, "LAK, whole hole": -0.11}, "InGaZn2 (3 values)": {"r²SCAN, whole hole": -0.17, "r²SCAN, half a hole": -0.22, "LAK, whole hole": -0.22}, "Zn4 (5 values)": {"r²SCAN, whole hole": -0.31, "r²SCAN, half a hole": -0.4, "LAK, whole hole": -0.31}}}, "the change from the perfect film in the mean energy of the most changed O within 4 Å at charge +2, in eV": {"values": 24, "how_many_of_those_are_of_a_form_that": {"leaves a lasting rearrangement of the film": 6, "lies over another that a wider search found at its site": 2}, "mean": {"r²SCAN, whole hole": -0.12, "r²SCAN, half a hole": -0.16, "LAK, whole hole": -0.14}, "standard_deviation": {"r²SCAN, whole hole": 0.26, "LAK, whole hole": 0.26}, "least": {"r²SCAN, whole hole": -0.81, "r²SCAN, half a hole": -1.05, "LAK, whole hole": -0.83}, "most": {"r²SCAN, whole hole": 0.2, "r²SCAN, half a hole": 0.3, "LAK, whole hole": 0.19}, "mean_by_the_atom's_neighbours,_or_for_a_hydroxyl's_H_by_its_O's": {"GaZn3 (4 values)": {"r²SCAN, whole hole": -0.26, "r²SCAN, half a hole": -0.23, "LAK, whole hole": -0.26}, "InGaZn (5 values)": {"r²SCAN, whole hole": -0.01, "r²SCAN, half a hole": -0.07, "LAK, whole hole": -0.03}, "Zn4 (4 values)": {"r²SCAN, whole hole": -0.03, "r²SCAN, half a hole": -0.1, "LAK, whole hole": -0.05}}}, "the change from the perfect film in the mean energy of the most changed O within 4 Å at charge 0, in eV": {"values": 25, "how_many_of_those_are_of_a_form_that": {"is shallow in r²SCAN, and may ionise in a larger cell": 2, "lies over another that a wider search found at its site": 1, "leaves a lasting rearrangement of the film": 2}, "mean": {"r²SCAN, whole hole": -0.07, "r²SCAN, half a hole": -0.13, "LAK, whole hole": -0.07}, "standard_deviation": {"r²SCAN, whole hole": 0.19, "r²SCAN, half a hole": 0.21, "LAK, whole hole": 0.19}, "least": {"r²SCAN, whole hole": -0.46, "r²SCAN, half a hole": -0.64, "LAK, whole hole": -0.47}, "mean_by_the_atom's_neighbours,_or_for_a_hydroxyl's_H_by_its_O's": {"GaZn3 (5 values)": {"r²SCAN, whole hole": -0.03, "r²SCAN, half a hole": -0.08, "LAK, whole hole": -0.04}, "In2Zn2 (3 values)": {"r²SCAN, whole hole": 0.05, "r²SCAN, half a hole": -0.03, "LAK, whole hole": 0.05}, "InGaZn2 (3 values)": {"r²SCAN, whole hole": -0.11, "r²SCAN, half a hole": -0.2, "LAK, whole hole": -0.12}, "Zn4 (5 values)": {"r²SCAN, whole hole": -0.16, "r²SCAN, half a hole": -0.24, "LAK, whole hole": -0.16}}}, "the edge of the most changed O within 4 Å at charge +2, in eV": {"values": 24, "how_many_of_those_are_of_a_form_that": {"leaves a lasting rearrangement of the film": 6, "lies over another that a wider search found at its site": 2}, "mean": {"r²SCAN, whole hole": 531.93, "r²SCAN, half a hole": 531.77, "LAK, whole hole": 531.83}, "standard_deviation": {"r²SCAN, whole hole": 0.51, "r²SCAN, half a hole": 0.57, "LAK, whole hole": 0.51}, "least": {"r²SCAN, whole hole": 531.12, "r²SCAN, half a hole": 530.83, "LAK, whole hole": 531.12}, "most": {"r²SCAN, whole hole": 533.11, "r²SCAN, half a hole": 533.08, "LAK, whole hole": 533.03}, "mean_by_the_atom's_neighbours,_or_for_a_hydroxyl's_H_by_its_O's": {"GaZn3 (4 values)": {"r²SCAN, whole hole": 532.26, "r²SCAN, half a hole": 532.17, "LAK, whole hole": 532.15}, "InGaZn (5 values)": {"r²SCAN, whole hole": 531.68, "r²SCAN, half a hole": 531.51, "LAK, whole hole": 531.6}, "Zn4 (4 values)": {"r²SCAN, whole hole": 531.89, "r²SCAN, half a hole": 531.62, "LAK, whole hole": 531.75}}}, "the edge of the most changed O within 4 Å at charge 0, in eV": {"values": 25, "how_many_of_those_are_of_a_form_that": {"is shallow in r²SCAN, and may ionise in a larger cell": 2, "lies over another that a wider search found at its site": 1, "leaves a lasting rearrangement of the film": 2}, "mean": {"r²SCAN, whole hole": 531.87, "r²SCAN, half a hole": 531.65, "LAK, whole hole": 531.8}, "standard_deviation": {"r²SCAN, whole hole": 0.38, "r²SCAN, half a hole": 0.42, "LAK, whole hole": 0.39}, "least": {"r²SCAN, whole hole": 531.25, "r²SCAN, half a hole": 530.98, "LAK, whole hole": 531.18}, "mean_by_the_atom's_neighbours,_or_for_a_hydroxyl's_H_by_its_O's": {"GaZn3 (5 values)": {"r²SCAN, whole hole": 532.25, "r²SCAN, half a hole": 532.11, "LAK, whole hole": 532.17}, "In2Zn2 (3 values)": {"r²SCAN, whole hole": 531.58, "r²SCAN, half a hole": 531.31, "LAK, whole hole": 531.52}, "InGaZn2 (3 values)": {"r²SCAN, whole hole": 531.78, "r²SCAN, half a hole": 531.57, "LAK, whole hole": 531.67}, "Zn4 (5 values)": {"r²SCAN, whole hole": 531.88, "r²SCAN, half a hole": 531.64, "LAK, whole hole": 531.78}}}, "the mean energy of the most changed O within 4 Å at charge +2, in eV": {"values": 24, "how_many_of_those_are_of_a_form_that": {"leaves a lasting rearrangement of the film": 6, "lies over another that a wider search found at its site": 2}, "mean": {"r²SCAN, whole hole": 538.45, "r²SCAN, half a hole": 538.66, "LAK, whole hole": 538.39}, "standard_deviation": {"r²SCAN, whole hole": 0.22, "LAK, whole hole": 0.23}, "least": {"r²SCAN, whole hole": 537.81, "r²SCAN, half a hole": 537.8, "LAK, whole hole": 537.79}, "most": {"r²SCAN, whole hole": 538.87, "r²SCAN, half a hole": 539.13, "LAK, whole hole": 538.83}, "mean_by_the_atom's_neighbours,_or_for_a_hydroxyl's_H_by_its_O's": {"GaZn3 (4 values)": {"r²SCAN, whole hole": 538.51, "r²SCAN, half a hole": 538.77, "LAK, whole hole": 538.46}, "InGaZn (5 values)": {"r²SCAN, whole hole": 538.47, "r²SCAN, half a hole": 538.7, "LAK, whole hole": 538.41}, "Zn4 (4 values)": {"r²SCAN, whole hole": 538.54, "r²SCAN, half a hole": 538.73, "LAK, whole hole": 538.46}}}, "the mean energy of the most changed O within 4 Å at charge 0, in eV": {"values": 25, "how_many_of_those_are_of_a_form_that": {"is shallow in r²SCAN, and may ionise in a larger cell": 2, "lies over another that a wider search found at its site": 1, "leaves a lasting rearrangement of the film": 2}, "mean": {"r²SCAN, whole hole": 538.54, "r²SCAN, half a hole": 538.73, "LAK, whole hole": 538.49}, "standard_deviation": {"r²SCAN, whole hole": 0.23, "r²SCAN, half a hole": 0.26, "LAK, whole hole": 0.23}, "least": {"r²SCAN, whole hole": 537.85, "r²SCAN, half a hole": 538.01, "LAK, whole hole": 537.8}, "most": {"r²SCAN, whole hole": 538.83, "LAK, whole hole": 538.81}, "mean_by_the_atom's_neighbours,_or_for_a_hydroxyl's_H_by_its_O's": {"GaZn3 (5 values)": {"r²SCAN, whole hole": 538.56, "r²SCAN, half a hole": 538.84, "LAK, whole hole": 538.52}, "In2Zn2 (3 values)": {"r²SCAN, whole hole": 538.5, "r²SCAN, half a hole": 538.58, "LAK, whole hole": 538.46}, "InGaZn2 (3 values)": {"r²SCAN, whole hole": 538.7, "r²SCAN, half a hole": 538.82, "LAK, whole hole": 538.67}, "Zn4 (5 values)": {"r²SCAN, whole hole": 538.48, "r²SCAN, half a hole": 538.66, "LAK, whole hole": 538.42}}}}